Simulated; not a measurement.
{"formula": "YbCuSb2", "space_group": "P4/nmm", "property": "relaxed structure and formation energy", "method": {"name": "r²SCAN", "program": "dft", "known_error": "On compounds other than oxides and halides in our tests, it missed measured formation enthalpies by 0.06 eV per atom and volumes by 1.6% on average."}, "notes": ["A learned potential took the relaxation's first steps, and DFT finished it. No distortion of lower symmetry was looked for, except any that an order of spins or orbitals brings, so the crystal may be unstable against one.", "The values with spin–orbit coupling rest on a further run, with no atom moved. All the others leave it out.", "The hull is built from a list of measured and predicted phases of these elements, in the same method. Most of those were relaxed by a learned potential and then loosely by DFT, which in a few left the potential's cell as it was.", "In our tests the cohesive energies of 22 transition metals missed by 0.4 eV per atom on average, and a compound carries its elements' errors in proportion.", "The states at the Fermi level are averaged over about 0.1 eV.", "A label such as Sb1 counts that element's sites, in the structure's order.", "The formation energy is relative to fcc Yb, fcc Cu and rhombohedral Sb.", "Our list of phases has no other structure of this formula, so none was compared.", "r²SCAN binds trivalent Yb too weakly, by about 0.6 eV for each Yb atom beyond its usual error, and divalent YbCl₂ by 0.4, in our tests against measurement. It also puts Yb's filled 4f levels too high, which narrows the gap of a compound of divalent Yb or closes it."], "caution": "Some of these results are doubtful; see the notes after them.", "structure": {"origin_choice": 2, "cell": {"a": 4.324, "c": 9.747}, "sites": [["Yb", "2c", 0.25, 0.25, 0.2443], ["Cu", "2a", 0.75, 0.25, 0], ["Sb", "2b", 0.75, 0.25, 0.5], ["Sb", "2c", 0.25, 0.25, 0.8475]], "relaxed_in": "r²SCAN", "before_relaxation": {"source": "a calculated one from the Materials Project", "space_group": "P4/nmm", "origin_choice": 2, "cell": {"a": 4.397, "c": 9.694}, "sites": [["Yb", "2c", 0.25, 0.25, 0.2376], ["Cu", "2a", 0.75, 0.25, 0], ["Sb", "2b", 0.75, 0.25, 0.5], ["Sb", "2c", 0.25, 0.25, 0.8467]]}}, "values": {"formation_energy_eV_per_atom": -0.619, "energy_above_hull_meV_per_atom": 0, "cohesive_energy_eV_per_atom": 3.37, "band_gap_eV": 0.0, "states_at_fermi_level_per_eV_per_atom": 0.6, "unenhanced_sommerfeld_coefficient_mJ_per_K2_per_mol_of_atoms": 1.41, "density_g_per_cm3": 8.75, "volume_Å3_per_atom": 22.78, "magnetic_order": "none", "formation_energy_with_spin_orbit_eV_per_atom": -0.625, "band_gap_with_spin_orbit_eV": 0.0, "states_at_fermi_level_with_spin_orbit_per_eV_per_atom": 1.05, "dimensions_of_bonding": 3, "is_polar": false, "nearest_neighbours_Å": {"Cu–Sb": 2.62, "Sb–Sb": 3.06, "Yb–Sb": 3.19}, "neighbours": {"Yb": "8 Sb (4 at 3.19 and 4 at 3.30 Å) and 4 Cu at 3.22 Å [distorted cuboctahedron; 1 more Sb at 3.87 Å]", "Cu": "4 Sb at 2.62 Å, 4 Cu at 3.06 Å and 4 Yb at 3.22 Å", "Sb1": "4 Sb at 3.06 Å and 4 Yb at 3.30 Å", "Sb2": "4 Cu at 2.62 Å and 4 Yb at 3.19 Å"}, "lowest_mixture_of_other_formulas": [{"formula": "Yb4Cu3Sb8", "space_group": "I-42m", "share_of_atoms": 0.938, "formation_energy_eV_per_atom": -0.643, "structure_is_by_analogy": true}, {"formula": "Cu", "share_of_atoms": 0.062}], "energy_above_that_mixture_meV_per_atom": -16}, "notes_on_the_results": {"notes": ["The relaxed crystal is itself among the listed phases, one from the Materials Project, and the Materials Project or the COD lists a sample in its space group.", "No lower state came from starting with parallel or opposed spins.", "Spin–orbit coupling's change in the states at the Fermi level is so large that it may come from a sharp peak in the density of states, and is then unreliable."]}, "run_times": {"relaxation_and_ground_state": ["r²SCAN single point, 10 runs: from 10 s (8 atoms, 196 k-points, light settings) to 6.4 min (16 atoms, 98 k-points, spin-polarised, light settings) on 4 vCPUs (AMD EPYC), summing to 18 min.", "r²SCAN single point, 2 runs (16 atoms, 96 k-points, spin-polarised, light settings): 59 to 93 s each on 16 vCPUs (AMD EPYC).", "r²SCAN relaxation, 2 runs (8 atoms): 55 s (216 k-points, 4 steps) and 73 s (196 k-points, 5 steps) on 4 vCPUs (AMD EPYC).", "r²SCAN single point with band energies (8 atoms, 256 k-points, bands at 126 k-points): 36 s on 4 vCPUs (AMD EPYC).", "r²SCAN single point with density of states (8 atoms, 147 k-points, 1,176-point k-mesh for the density of states): 23 s on 4 vCPUs (AMD EPYC).", "r²SCAN+SOC single point with density of states (8 atoms, 147 k-points, 1,176-point k-mesh for the density of states): 1.9 min on 16 vCPUs (AMD EPYC).", "Together these used 2.6 vCPU-hours."]}}